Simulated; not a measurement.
{"formula": "Pd4InBi", "space_group": "C2/m", "property": "optical response and colour of a metal", "method": {"name": "r²SCAN", "program": "dft", "known_error": "In our tests on 21 metals, its reflectance near 633 nm missed the measured one by 4 percentage points in the median, but by 19 to 28 in copper, TiN and AuAl₂, and in an earlier test by 38 in VN."}, "notes": ["The spectrum is that of independent particles, without local fields or spin–orbit coupling. The free electrons' damping isn't calculated, but taken as 0.1 eV. The transitions between bands are smeared by 0.1 eV, and their lifetimes, which would smooth peaks and dips, are left out.", "A reflectance is a flat surface's at normal incidence, and the colour is that of its mirror reflection in daylight. They and ε are means over polarisations. The film is free-standing and has that mean ε, and the sunlight is AM1.5G. The sphere is far smaller than the wavelength, and a value for a range is a mean over photon energy.", "The lowest plasmon is taken as the first energy at which ε₁ rises through zero with an ε₂ under 2, or under 5 if that zero is sharp."], "structure": {"cell": {"a": 9.339, "b": 3.541, "c": 6.956, "beta": 112.68}, "sites": [["Pd", "4i", 0.3252, 0, 0.6857], ["Pd", "4i", 0.3418, 0, 0.1502], ["In", "2a", 0, 0, 0], ["Bi", "2c", 0, 0, 0.5]], "relaxed_in": "r²SCAN", "starting_structure": "a calculated one from the Alexandria database"}, "values": {"unscreened_plasma_energy_of_free_electrons_eV": 5.54, "least_unscreened_plasma_energy_over_polarisations_eV": 5.22, "polarisation_of_plasmon_and_onset": "in the direction in which the crystal conducts best", "lowest_plasmon_eV": null, "interband_onset_eV": null, "reflectance_percent": {"450 nm": 50, "550 nm": 61, "633 nm": 66, "650 nm": 66}, "permittivity_at_633_nm": {"ε1": -11, "ε2": 16}, "interband_ε2": {"0.5 eV": 64, "0.75 eV": 47, "1 eV": 36, "1.25 eV": 30, "1.5 eV": 25, "2 eV": 15, "3 eV": 8.8, "5 eV": 7.4}, "plasmonic_quality_−ε1/ε2_at_633_nm": 0.66, "colour_CIELAB": {"L*": 82, "a*": 0, "b*": 10, "C*": 10}, "sunlight_absorbed_by_an_opaque_piece_percent": 34, "daylight_through_a_10_nm_film_percent": 31, "width_of_hyperbolic_range_eV": 0.0, "absorption_of_a_small_sphere_in_water_um2_per_um3": {"400 to 700 nm": 23, "700 to 1350 nm": 4.4}, "mean_interband_ε2_from_800_to_2500_nm": 38}, "ground_state": {"method": "r²SCAN", "program": "dft", "energy_above_hull_meV_per_atom": 87, "magnetic_order": "none"}, "notes_on_the_results": {"notes": ["The free electrons' plasma energy is 5.54 eV (5.9 at 4° from a, 5.5 nearly perpendicular to the ab plane and 5.2 along b). The plasmon is given for light polarised in the direction in which the crystal conducts best. That polarisation's ε₁ first rises through zero at 5.64 eV, but with an ε₂ of 5.4 that is too damped to count as a plasmon. That polarisation has no plasmon up to 24 eV.", "For light polarised in the direction in which the crystal conducts best, the ε₂ of the transitions between bands is already over 1 at 0.3 eV, the lowest energy that is looked at, so no onset is given.", "At 633 nm, depending on the polarisation, the reflectance runs from 63 to 68%, a contrast of 5 points.", "The absorption of a small sphere of it in water has no strong, clear peak between 0.5 and 5 eV, but rises to 64 μm² per μm³ by 5 eV. The sphere's plasmon needs ε₁ near −3.5 and a small ε₂.", "From 5.59 eV to 6.01 eV, ε₁ is negative for one polarisation and positive for another, and that is the widest of several such stretches. But to count as hyperbolic it has to be larger in size than ε₂ in both, and no such range is 0.05 eV wide. Within that stretch it comes nearest at 5.84 eV, where ε is −1.5 + 5.0i along b and 0.51 + 6.0i nearly perpendicular to the bc plane."]}, "run_times": {"this_property": ["r²SCAN single point with independent-particle optics (6 atoms, 576 k-points, 288-point k-mesh for the optics, 103 bands, k·p interpolation between the k-points): 1.8 min on 4 vCPUs (AMD EPYC)."]}}